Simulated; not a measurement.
{"formula": "YAgZn2", "space_group": "Fm-3m", "property": "plasma frequency and Fermi velocity", "method": {"name": "r²SCAN", "program": "The DFT code and BoltzTraP2 26.3.1", "known_error": "In our tests on 28 metals, its plasma frequencies missed the measured ones by 13% in the median and were mostly too high, most of all in the magnets Fe and FeSn, at 1.7 and 2.6 times the measured."}, "notes": ["BoltzTraP2 interpolated the bands from 256 irreducible k-points. The sums over the Fermi surface are at 300 K, without spin–orbit coupling. The plasma frequency is Drude's, unscreened. All electrons are taken to have one mean free path λ, which isn't calculated. Correlations that make electrons heavier are left out."], "structure": {"cell": {"a": 6.639}, "sites": [["Y", "4a", 0, 0, 0], ["Ag", "4b", 0.5, 0.5, 0.5], ["Zn", "8c", 0.25, 0.25, 0.25]], "relaxed_in": "r²SCAN", "starting_structure": "a calculated one from the Alexandria database"}, "values": {"plasma_frequency_eV": 4.89, "rms_fermi_velocity_1e5_m_per_s": 6.95, "resistivity_times_mean_free_path_1e-16_ohm_m2": 14.9}, "ground_state": {"method": "r²SCAN", "program": "dft", "energy_above_hull_meV_per_atom": 80, "magnetic_order": "none"}, "notes_on_the_results": {"notes": ["On their own k-mesh, these sums have 0.35 states per eV and atom at the Fermi level."]}, "run_times": {"this_property": ["r²SCAN single point with band energies, 5 runs (4 atoms, 9×9×9 k-mesh): from 8 s (bands at 45 k-points) to 21 s (bands at 256 k-points) on 4 vCPUs (Intel Xeon), summing to 62 s.", "BoltzTraP2, band interpolation and Boltzmann transport, 3 runs (4 atoms, 4 bands): from 9 s (45 irreducible k-points) to 10 s (256 irreducible k-points) on 4 vCPUs (Intel Xeon), summing to 29 s.", "Together these used 6.1 vCPU-minutes."]}}